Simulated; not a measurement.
{"material": "amorphous Si₆₇B₂₁Zr₁₂ oxynitride with 9% N", "family": "silicate glasses and oxynitrides", "design": {"base": "Si", "second": "B", "second_percent": 21, "third": "Zr", "third_percent": 12, "fourth": null, "fourth_percent": 0, "nitrogen": 9}, "nominal_atomic_percent": {"B": 7.46, "N": 5.8, "O": 58.65, "Si": 23.81, "Zr": 4.27}, "method": "The learned potential PET-MAD-S 1.6 cooled 6 melts of about 100 atoms (starting temperature 3800 to 4500 K) at 110 to 120 K/ps, with its pressure corrected to DFT's, to 45% of their starting temperature, and then to 300 K in a few ps. r²SCAN+rVV10 then relaxed each glass's atoms and volume at 0 K. Springs kept the hot anions from pairing. So fast a quench leaves more disorder than a real glass has, and the composition may really crystallise or unmix. VASP then calculated the cells in r²SCAN+rVV10 at one k-point, without spin. A cell counts as relaxed if no force is over 0.15 eV/Å. A learned potential proposes how the ions follow a strain or a field, and directions in which it slides are pinned. That can leave one cell's modulus a fifth too high. The moduli are Voigt's averages, an upper bound. Neighbours are counted within 1.32 times the cation's usual distance to its three nearest anions, and their means are over the cations. The mean bond length averages each kind of bond's median. The formation energy is from the elements' crystals and molecules, whose runs had their own cutoff and k-meshes, with no correction. The electrons' responses are plain r²SCAN's. The spectrum is of independent electrons on a finer mesh, with the empty bands raised by HSE06's shift. Tauc's line is fitted where α is 30,000 to 200,000 per cm, and no gap is given where it ends well below the cells' lowest transitions. The index is at 633 nm, from ε∞ in a finite field, with that spectrum's dispersion.", "check_against_measurements": {"summary": "Against measurements on dense films and bulk glasses of oxides and oxynitrides, this method's mean error, and its root-mean-square error in a change, were: density 1% low and 5% (45 cases); Young's modulus 18% low and 21% (29 cases); index 1% high and 3% (34 cases); dielectric constant κ 3% low and 37% (76 cases); Tauc gap 13% low and 23% (31 cases, and 1 with no value). Over amorphous materials of all sorts, they were 1% high and 2% for 50 bond lengths, and 1% high and 13% for 53 coordination numbers. No formation energy or thermal conductivity was compared.", "properties": {"density": {"bar": "met", "least_change_taken_as_resolved": "12%"}, "Young's modulus": {"bar": "missed, with an error in a change of 21% (23% among films), against a bar of 11% and 64% for predicting no change", "least_change_taken_as_resolved": "26%"}, "refractive index": {"bar": "missed, with an error in a change of 4.1% among films, against a bar of 3.5% and 19% for predicting no change", "least_change_taken_as_resolved": "7%"}, "dielectric constant κ": {"bar": "missed, with an error in a change of 37% (45% among films), against a bar of 15% and 90% for predicting no change", "least_change_taken_as_resolved": "57%"}, "Tauc gap": {"bar": "missed, with an error in a change of 23%, against a bar of 9% and 39% for predicting no change", "least_change_taken_as_resolved": "26%"}, "mean bond length": {"bar": "missed, with an error in a change of 2.7% among films, against a bar of 2% and 22% for predicting no change", "least_change_taken_as_resolved": "4%"}, "mean coordination number": {"bar": "missed, with an error in a change of 13% (15% among films), against a bar of 10% and 69% for predicting no change", "least_change_taken_as_resolved": "17%"}}}, "caution": "Some of these results are doubtful; see the notes after them.", "density_g_per_cm3": {"mean": 2.502, "standard_error": 0.025, "cells": 6}, "youngs_modulus_gpa": {"mean": 66.274, "standard_error": 2.298, "cells": 6}, "refractive_index": {"mean": 1.581, "standard_error": 0.003, "cells": 4}, "static_dielectric_constant": {"mean": 4.902, "standard_error": 0.047, "cells": 4}, "tauc_gap_ev": {"mean": 5.834, "standard_error": 0.158, "cells": 4}, "mean_coordination": {"mean": 3.92, "standard_error": 0.015, "cells": 6}, "mean_bond_length_angstrom": {"mean": 1.659, "standard_error": 0.004, "cells": 6}, "formation_energy_ev_per_atom": {"mean": -2.741, "standard_error": 0.009, "cells": 6}, "reuss_lower_bound_on_youngs_modulus_gpa": 59.01, "neighbours": {"B": {"N": {"number": 0.444, "median_distance_angstrom": 1.442}, "O": {"number": 2.489, "median_distance_angstrom": 1.368}}, "N": {"B": {"number": 0.571, "median_distance_angstrom": 1.442}, "Si": {"number": 2.057, "median_distance_angstrom": 1.72}, "Zr": {"number": 0.371, "median_distance_angstrom": 2.245}}, "O": {"B": {"number": 0.319, "median_distance_angstrom": 1.368}, "Si": {"number": 1.427, "median_distance_angstrom": 1.623}, "Zr": {"number": 0.333, "median_distance_angstrom": 2.022}}, "Si": {"N": {"number": 0.503, "median_distance_angstrom": 1.72}, "O": {"number": 3.503, "median_distance_angstrom": 1.623}}, "Zr": {"N": {"number": 0.52, "median_distance_angstrom": 2.245}, "O": {"number": 4.68, "median_distance_angstrom": 2.022}}}, "spectrum": {"note": "Near and below the gap it includes the defect states that so fast a quench leaves.", "photon_energy_ev": [4.8, 5.3, 5.8, 6.3, 6.8, 7.3, 7.8, 8.3, 8.8], "epsilon_2": [0.011, 0.004, 0.033, 0.16, 0.324, 0.737, 1.035, 1.183, 1.41]}, "notes_on_the_results": {"known_limit": "Over the 6 cells of amorphous Si₆₇B₂₁Zr₁₂ oxynitride with 9% N, 3 of the 45 B atoms have only two neighbours. The learned potential's fast quench often leaves such atoms, so boron's coordination here, and the properties that depend on it, needn't be a real glass's.", "remarks": ["HSE06's highest filled and lowest empty levels at Γ, which may be a defect's, lie 5.44, 3.89, 3.79, 5.49 eV apart in the cells. It puts the six levels on each side of the gap 1.13 eV further apart, on average, than r²SCAN does.", "Tauc's line is fitted to the cells' mean r²SCAN spectrum of independent electrons, raised by that much, where α is 30,000 to 200,000 cm⁻¹. α first reaches 10,000 cm⁻¹ at 5.95 eV and 100,000 cm⁻¹ at 7.10 eV.", "The cells' own indices are 1.583, 1.582, 1.573, 1.586, and those cells' mean density is 2.528 g/cm³."]}, "run_times": ["melt and quench on the learned potential PET-MAD-S 1.6 (with VASP's single points, to correct its pressure), 6 runs (96 to 101 atoms): 3,104 to 10,580 s each on 4 vCPUs (AMD EPYC, Intel Xeon).", "r²SCAN+rVV10 relaxation in VASP, 6 runs (96 to 101 atoms): 316 to 653 s each on 16 vCPUs (AMD EPYC, Intel Xeon).", "r²SCAN response to a field in VASP, 4 runs (96 to 101 atoms): 982 to 2,664 s each on 16 vCPUs (AMD EPYC, Intel Xeon).", "r²SCAN+rVV10 force constants in VASP, 4 runs (96 to 101 atoms): 621 to 698 s each on 16 vCPUs (AMD EPYC).", "r²SCAN+rVV10 elastic constants in VASP, 6 runs (96 to 101 atoms): 832 to 1,410 s each on 16 vCPUs (AMD EPYC, Intel Xeon).", "HSE06 levels in VASP, 4 runs (96 to 101 atoms): 186 to 265 s each on 16 vCPUs (AMD EPYC, Intel Xeon).", "r²SCAN optical spectrum in VASP, 4 runs (96 to 101 atoms): 452 to 648 s each on 16 vCPUs (AMD EPYC).", "r²SCAN response to a field in VASP (again, by damped steps, as the Born charges had missed their sum rule), 3 runs (96 to 101 atoms): 2,540 to 6,896 s each on 16 vCPUs (AMD EPYC)."]}